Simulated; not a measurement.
{"formula": "SrAu2SiS4", "space_group": "I222", "property": "band gap", "method": {"name": "HSE06, without phonons or spin–orbit coupling, but for the values that name the coupling", "program": "dft", "known_error": "In our tests on 150 semiconductors to which it gave 1 to 4 eV, HSE06 missed the measured gap by 0.3 eV on average, and was up to about 1 eV too narrow in ionic ones."}, "notes": ["The change that spin–orbit coupling makes to the gap is from HSE06 made self-consistent with it.", "In our tests on 16 gaps under 4 eV, HSE06 with the coupling was 0.2 eV narrower than measured on average, and it can be 1 eV narrower in an ionic crystal.", "Coordinates of k are in the reciprocal axes of the conventional cell."], "values": {"band_gap_eV": 1.58, "gap_type": "indirect", "valence_top_at": "zone-boundary point k = (0, 0, 1)", "conduction_bottom_at": "Γ", "least_direct_gap_eV": 2.29, "least_direct_gap_at": "zone-boundary point k = (0, 0, 1)", "band_gap_with_spin_orbit_eV": 1.51, "least_direct_gap_with_spin_orbit_eV": 2.22}, "structure": {"cell": {"a": 6.254, "b": 7.445, "c": 7.91}, "sites": [["Sr", "2a", 0, 0, 0], ["Au", "4h", 0.5, 0.3053, 0], ["Si", "2d", 0, 0.5, 0], ["S", "8k", 0.1901, 0.332, 0.838]], "relaxed_in": "r²SCAN+rVV10", "starting_structure": "a calculated one from the Alexandria database"}, "ground_state": {"method": "r²SCAN+rVV10", "program": "dft", "energy_above_hull_meV_per_atom": 54, "band_gap_eV": 1.06, "band_gap_with_spin_orbit_eV": 1.0, "magnetic_order": "none"}, "run_times": {"this_property": ["HSE06 single point with band energies, 2 runs (8 atoms, bands at 1 k-point): 13 s (3×3×3 k-mesh) and 30 s (5×5×5 k-mesh) on 16 vCPUs (AMD EPYC).", "HSE06+SOC single point with band energies (8 atoms, 3×3×3 k-mesh, bands at 1 k-point): 70 s on 16 vCPUs (AMD EPYC).", "Together these used 30 vCPU-minutes."]}}